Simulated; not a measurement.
{"material": "amorphous SiO₂/largely crystalline HfO₂ with an oxide layer of 50% Ta and 50% Y, at 3.6×10¹⁴ cations/cm²", "family": "thinner and thicker dipole layers between amorphous silica and largely crystalline hafnia", "design": {"dopant": "Y", "codopant": "Ta", "share": 50, "cations": 4}, "added_cations_1e14_per_cm2": {"Ta": 1.81, "Y": 1.81}, "method": "Learned potentials made this structure. NEP89 quenched the two films, and PET-MAD relaxed them, and then, with every mass set to 25 u, melted the middle of the stack at 5000 K, held it at 3200 K for 4.5 ps, cooled it to 1400 K in 9 ps and then to 100 K, and relaxed it. r²SCAN at 500 eV (PAW, Γ point, dipole correction) then relaxed it for up to 12 steps, towards 0.12 eV/Å. Atoms tagged 0 stayed where the potentials put them, and those tagged 2 moved as one body. The undoped stacks' and crystalline oxides' values were calculated beforehand in the DFT code, with the same PAW files. A threshold shift is the vacuum step of a blank, which is the same stack with a layer of HfO₂, less this stack's. The blank's layer has as many cations as this one. What HSE06 adds to the blank is taken from a blank with eight. No cell was tested for whether bonds still join the silica to the hafnia.", "check_against_measurements": "At this dose the method failed its check. With La, Al and Y, mean shifts from the blank were 0.165 V off, where predicting no shift gives 0.166, though the three came out in the measured order. From the stack with no layer, which wasn't the check's zero, they were 0.05 V off. The measured values were interpolated or scaled from other doses, and the other elements and quantities are unchecked at this one. Measured with Ta alone, in other stacks: about +0.1 V from a cap of unknown dose (Sato et al., VLSI Symposium 2008). Measured with Y alone, in other stacks: −0.14 V for 0.1 nm of its oxide, and −0.22 V for 0.7 nm (Zheng et al., IEEE Transactions on Electron Devices, 2022).", "limits": "There is no silicon channel, gate metal or fixed charge, and the layer was put at the interface by hand. The potentials have no explicit long-range electrostatics. PET-MAD's energies favour large dipoles more than r²SCAN's do, so it probably exaggerates differences between layers. The slab's free faces can set its gap. The melt's height is fixed by an assumed volume for each oxide, which the added thickness mostly repeats.", "note": "This is one small glass. Its step scatters from glass to glass by 0.6 to 1.2 V, depending on the layer, so only the mean of many is a prediction. A state's shares are as the DFT code divides it among the atoms, and another division would give other shares.", "zero_of_the_shifts": "The blank only adds HfO₂ to HfO₂, which should shift nothing, yet its vacuum step lies 0.21 ± 0.05 V from that of the stack with no layer, for an unknown cause. So the zero of these shifts is unsure by about that much, and those from the blank were mostly more negative than the measured ones. This layer's mean shift is negative from the blank and positive from the stack with no layer, so the calculation doesn't show which way it moves a threshold.", "threshold_shift_of_all_cells_V": {"mean": -0.13, "standard_error": 0.082, "cells": 127, "mean_from_the_stack_with_no_layer": 0.084}, "r2SCAN": {"vacuum_step_hafnia_less_silica_eV": -1.549, "slab_gap_eV": 4.189, "highest_filled_state_shares": {"O": 0.94, "Si": 0.04, "Hf": 0.01, "Y": 0.01, "Ta": 0.0}, "lowest_empty_state_shares": {"O": 0.36, "Si": 0.01, "Hf": 0.09, "Y": 0.0, "Ta": 0.55}, "threshold_shift_V": -0.047, "largest_force_left_eV_per_angstrom": 0.103, "dopants": {"Ta": {"effective_coordination_number": 4.85, "oxygen_bond_angstrom": 1.918, "share_of_its_oxygens_on_Si": 0.44, "share_of_its_oxygens_on_Hf": 0.33}, "Y": {"effective_coordination_number": 5.31, "oxygen_bond_angstrom": 2.3, "share_of_its_oxygens_on_Si": 0.4, "share_of_its_oxygens_on_Hf": 0.8}}, "Si_O_Si_bridges": 42, "oxygens_on_one_Si": 12, "O_O_bonds": 0}, "structure_from_the_learned_potentials": {"cell_angstrom": [10.5, 10.5, 28.0], "elements": "O O Si O O O O O O Si Si O Si Si Si O O O Si O O O Si O O O Si Si O O Si O O O Si O Si O O Si O O O O O Si O Si O Si Si O O Si Si Si O O O O O Si O O O O Si Si O O O O Hf O O Hf Hf O O Hf O O O Hf O O O O O O O O O Hf O O O Hf Hf O O Hf O Hf O O Hf O Hf O Hf O O O Hf O Hf Hf O O O O O Hf Hf O Hf Hf Hf Hf O O O O O O Hf O O O O Hf O O O O O O O O Y Ta Ta Y O O", "tags": "011110111000001011111011111000010110111000100010011000110110111011010101211221211111222112112222112221111222212121111222221121121111112211222222111111111111", "positions_angstrom": [[4.499, 5.243, 8.052], [1.982, 2.54, 9.693], [7.699, 0.999, 15.394], [9.954, 7.792, 15.439], [6.392, 7.345, 12.531], [5.368, 9.921, 7.882], [4.289, 3.323, 13.291], [9.818, 7.61, 10.145], [0.4, 1.647, 11.628], [0.792, 3.009, 8.702], [7.914, 2.068, 6.428], [8.447, 5.785, 8.561], [2.76, 0.124, 5.688], [0.438, 2.083, 5.918], [8.481, 6.706, 9.904], [2.792, 8.955, 5.274], [3.328, 5.858, 12.645], [7.223, 7.733, 9.998], [2.245, 5.279, 11.597], [8.407, 5.735, 11.185], [1.885, 8.056, 10.388], [0.823, 3.657, 5.533], [5.964, 7.296, 10.943], [6.679, 9.826, 11.827], [0.459, 8.521, 12.538], [8.355, 1.271, 11.029], [1.887, 2.292, 11.311], [3.788, 9.513, 8.075], [1.086, 4.467, 7.984], [6.609, 2.054, 5.423], [2.963, 7.455, 6.105], [5.597, 5.856, 10.333], [4.731, 3.863, 5.798], [6.514, 4.281, 12.29], [4.427, 4.97, 9.678], [4.02, 1.155, 5.269], [5.308, 3.247, 12.012], [4.604, 8.112, 10.805], [1.83, 3.774, 11.98], [8.201, 5.135, 7.104], [9.337, 1.757, 5.675], [6.716, 5.608, 6.535], [9.924, 3.016, 9.634], [8.079, 3.522, 7.132], [2.84, 0.066, 7.307], [6.01, 0.874, 8.298], [4.711, 3.546, 10.511], [5.057, 2.26, 5.956], [9.622, 5.495, 6.334], [9.546, 2.362, 11.096], [6.826, 0.814, 11.252], [3.342, 8.028, 7.582], [1.396, 0.926, 5.228], [5.08, 5.308, 6.523], [3.204, 8.88, 10.827], [8.063, 4.716, 12.362], [7.493, 1.018, 7.619], [2.939, 9.325, 12.369], [5.948, 1.762, 12.249], [1.676, 6.366, 6.122], [2.925, 5.382, 10.118], [1.712, 9.085, 13.437], [9.061, 3.467, 12.18], [4.261, 6.503, 5.725], [3.4, 9.908, 9.613], [0.833, 6.073, 11.658], [0.707, 5.04, 6.471], [0.562, 7.592, 11.181], [0.707, 1.94, 7.5], [6.408, 1.936, 15.606], [5.08, 1.998, 7.568], [6.058, 0.995, 9.864], [9.062, 4.751, 21.233], [0.271, 2.395, 17.162], [9.142, 0.044, 19.047], [3.81, 2.165, 22.339], [7.31, 2.166, 22.341], [5.602, 10.183, 19.131], [5.559, 6.114, 22.714], [1.181, 6.869, 15.928], [7.58, 10.439, 14.164], [4.984, 6.692, 14.874], [8.207, 7.911, 18.216], [9.322, 8.871, 16.937], [0.306, 8.888, 20.957], [9.063, 3.309, 22.763], [3.81, 8.887, 20.954], [2.86, 7.034, 17.163], [4.888, 9.655, 14.242], [3.814, 6.166, 20.755], [9.103, 1.724, 15.03], [0.373, 7.719, 17.792], [7.304, 8.886, 20.956], [9.055, 10.0, 21.241], [7.308, 6.167, 20.755], [9.056, 0.866, 22.713], [3.744, 10.394, 16.74], [0.188, 6.003, 18.702], [5.558, 10.004, 21.244], [7.315, 3.637, 20.947], [2.059, 3.307, 22.757], [1.954, 3.651, 16.966], [3.963, 4.332, 17.107], [0.552, 0.943, 18.618], [8.937, 5.214, 19.128], [0.311, 6.168, 20.754], [5.563, 4.754, 21.232], [5.559, 0.869, 22.72], [0.307, 7.41, 22.344], [5.306, 2.022, 18.184], [3.809, 7.412, 22.343], [2.216, 8.108, 14.646], [9.054, 8.555, 22.768], [5.671, 4.854, 19.062], [3.898, 5.056, 14.352], [2.21, 2.384, 15.346], [7.16, 6.355, 18.662], [0.309, 2.164, 22.337], [2.058, 6.112, 22.71], [3.813, 3.636, 20.945], [2.058, 0.865, 22.71], [0.306, 0.917, 20.754], [7.343, 5.444, 16.805], [7.236, 0.881, 18.602], [7.305, 7.411, 22.344], [0.472, 5.13, 16.948], [6.116, 3.416, 17.045], [2.058, 9.999, 21.238], [0.461, 1.284, 15.446], [3.922, 5.858, 18.482], [7.722, 2.662, 17.944], [7.837, 0.003, 16.734], [2.027, 10.196, 19.14], [2.366, 2.171, 18.4], [3.816, 0.917, 20.756], [2.058, 8.554, 22.766], [3.826, 0.698, 18.518], [5.368, 7.226, 17.991], [7.306, 0.917, 20.757], [0.311, 3.637, 20.943], [5.556, 8.558, 22.772], [2.062, 4.751, 21.232], [9.059, 6.114, 22.712], [5.561, 3.311, 22.758], [8.179, 5.41, 13.844], [5.799, 4.415, 15.127], [7.123, 7.964, 15.125], [1.501, 0.055, 14.121], [0.286, 10.355, 16.834], [3.021, 1.424, 11.976], [4.321, 8.412, 16.25], [6.474, 9.027, 13.587], [6.862, 6.009, 15.074], [3.647, 1.164, 13.972], [2.152, 5.153, 15.211], [2.019, 5.028, 19.05]]}, "structure_after_r2SCAN": {"cell_angstrom": [10.5, 10.5, 28.0], "elements": "O O Si O O O O O O Si Si O Si Si Si O O O Si O O O Si O O O Si Si O O Si O O O Si O Si O O Si O O O O O Si O Si O Si Si O O Si Si Si O O O O O Si O O O O Si Si O O O O Hf O O Hf Hf O O Hf O O O Hf O O O O O O O O O Hf O O O Hf Hf O O Hf O Hf O O Hf O Hf O Hf O O O Hf O Hf Hf O O O O O Hf Hf O Hf Hf Hf Hf O O O O O O Hf O O O O Hf O O O O O O O O Y Ta Ta Y O O", "tags": "011110111000001011111011111000010110111000100010011000110110111011010101211221211111222112112222112221111222212121111222221121121111112211222222111111111111", "positions_angstrom": [[4.499, 5.243, 8.052], [2.001, 2.549, 9.677], [7.786, 1.086, 15.203], [10.035, 7.941, 15.236], [6.463, 7.329, 12.498], [5.368, 9.921, 7.882], [4.38, 3.376, 13.233], [9.905, 7.596, 10.095], [0.469, 1.624, 11.609], [0.792, 3.009, 8.702], [7.914, 2.068, 6.428], [8.447, 5.785, 8.561], [2.76, 0.124, 5.688], [0.438, 2.083, 5.918], [8.556, 6.711, 9.879], [2.792, 8.955, 5.274], [3.393, 5.874, 12.614], [7.294, 7.726, 9.977], [2.296, 5.27, 11.594], [8.506, 5.731, 11.146], [1.992, 7.99, 10.344], [0.823, 3.657, 5.533], [6.033, 7.288, 10.908], [6.76, 9.798, 11.718], [0.543, 8.571, 12.447], [8.395, 1.297, 11.043], [1.951, 2.291, 11.291], [3.788, 9.513, 8.075], [1.086, 4.467, 7.984], [6.609, 2.054, 5.423], [2.963, 7.455, 6.105], [5.636, 5.848, 10.325], [4.731, 3.863, 5.798], [6.665, 4.206, 12.201], [4.468, 4.956, 9.669], [4.02, 1.155, 5.269], [5.4, 3.236, 11.968], [4.7, 8.137, 10.73], [1.878, 3.767, 11.983], [8.201, 5.135, 7.104], [9.337, 1.757, 5.675], [6.716, 5.608, 6.535], [9.939, 3.005, 9.632], [8.079, 3.522, 7.132], [2.84, 0.066, 7.307], [6.01, 0.874, 8.298], [4.791, 3.531, 10.475], [5.057, 2.26, 5.956], [9.622, 5.495, 6.334], [9.616, 2.35, 11.099], [6.874, 0.813, 11.225], [3.342, 8.028, 7.582], [1.396, 0.926, 5.228], [5.08, 5.308, 6.523], [3.28, 8.859, 10.78], [8.189, 4.705, 12.317], [7.493, 1.018, 7.619], [3.029, 9.348, 12.295], [5.972, 1.722, 12.244], [1.676, 6.366, 6.122], [2.965, 5.342, 10.113], [1.789, 9.158, 13.337], [9.214, 3.478, 12.188], [4.261, 6.503, 5.725], [3.413, 9.928, 9.602], [0.893, 6.08, 11.666], [0.707, 5.04, 6.471], [0.647, 7.584, 11.132], [0.707, 1.94, 7.5], [6.487, 2.006, 15.426], [5.08, 1.998, 7.568], [6.089, 1.031, 9.856], [9.138, 4.911, 21.035], [0.331, 2.525, 16.966], [9.219, 0.168, 18.868], [3.886, 2.324, 22.14], [7.386, 2.325, 22.142], [5.664, 10.313, 18.925], [5.635, 6.273, 22.515], [1.228, 6.966, 15.756], [7.706, 10.48, 14.008], [5.039, 6.747, 14.79], [8.304, 8.022, 18.037], [9.402, 8.994, 16.746], [0.382, 9.048, 20.759], [9.139, 3.469, 22.564], [3.886, 9.047, 20.756], [2.902, 7.131, 17.0], [5.002, 9.698, 14.136], [3.89, 6.325, 20.557], [9.177, 1.825, 14.831], [0.448, 7.863, 17.592], [7.38, 9.046, 20.757], [9.131, 10.16, 21.042], [7.384, 6.327, 20.557], [9.132, 1.025, 22.515], [3.825, 10.567, 16.505], [0.247, 6.156, 18.516], [5.634, 10.163, 21.045], [7.39, 3.797, 20.749], [2.135, 3.466, 22.558], [1.98, 3.784, 16.787], [4.032, 4.477, 16.843], [0.63, 1.076, 18.419], [9.01, 5.352, 18.948], [0.386, 6.328, 20.555], [5.639, 4.913, 21.034], [5.635, 1.028, 22.521], [0.383, 7.57, 22.145], [5.39, 2.155, 17.986], [3.884, 7.571, 22.145], [2.323, 8.203, 14.548], [9.13, 8.715, 22.569], [5.742, 4.972, 18.864], [3.97, 5.087, 14.32], [2.292, 2.497, 15.19], [7.228, 6.49, 18.473], [0.384, 2.324, 22.139], [2.134, 6.271, 22.511], [3.888, 3.795, 20.747], [2.134, 1.024, 22.512], [0.382, 1.076, 20.556], [7.419, 5.534, 16.656], [7.312, 1.001, 18.414], [7.381, 7.571, 22.146], [0.487, 5.254, 16.789], [6.229, 3.528, 16.862], [2.134, 10.158, 21.04], [0.539, 1.407, 15.25], [3.99, 5.961, 18.28], [7.825, 2.771, 17.752], [7.929, 0.124, 16.562], [2.111, 10.336, 18.936], [2.44, 2.305, 18.208], [3.892, 1.076, 20.558], [2.134, 8.714, 22.568], [3.902, 0.841, 18.305], [5.427, 7.341, 17.811], [7.382, 1.077, 20.558], [0.386, 3.796, 20.745], [5.631, 8.718, 22.574], [2.138, 4.91, 21.034], [9.135, 6.273, 22.513], [5.637, 3.471, 22.56], [8.3, 5.46, 13.763], [5.93, 4.479, 14.958], [7.201, 8.043, 15.074], [1.568, 0.123, 14.008], [0.354, 10.492, 16.649], [3.105, 1.448, 11.95], [4.353, 8.519, 16.087], [6.582, 9.058, 13.497], [6.942, 6.094, 14.923], [3.785, 1.22, 13.942], [2.16, 5.236, 15.059], [2.086, 5.161, 18.852]]}, "run_times": ["melt and quench of 2 cells with the learned potential PET-MAD, 64 runs (156 atoms): 2,221 to 5,518 s each on 4 vCPUs (AMD EPYC, Intel Xeon).", "r²SCAN relaxation, 127 runs (156 atoms): 96 to 543 s each on 16 vCPUs (AMD EPYC, Intel Xeon).", "HSE06 single point, 4 runs (156 atoms): 345 to 803 s each on 16 vCPUs (AMD EPYC, Intel Xeon)."]}